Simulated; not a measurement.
{"formula": "PbYCuS3", "space_group": "Pnma", "property": "large polarons", "method": {"name": "r²SCAN, by Fröhlich's model and Feynman's solution of it, from the band masses, the Born charges and the vibrations at Γ", "program": "dft", "known_error": "In our tests on six simple semiconductors and halides, the electrons' coupling lay within 20% of the value that follows from measurements in five (listed by Devreese, arXiv:cond-mat/0004497) and was half of it in CuCl (whose measured phonon we took from memory), and holes, edges of d or f bands and compounds of Pb, Bi or Po weren't tested."}, "notes": ["Spin–orbit coupling is left out. Where an edge is made of the levels of Pb, other than s levels, it can change that carrier's mass severalfold, and the other values change with the mass.", "Masses are in electron masses, at the polar phonons' energy from each band edge, and α is the Fröhlich coupling. The model leaves out short-range forces, which can trap a carrier whatever its α.", "Here k is in the reciprocal vectors of the cell that is given.", "The remaining notes are on the crystal's structure and ground state.", "r²SCAN puts Cu's and Ag's filled d levels too high, so such a compound's gap is typically 0.6 to 1.1 eV too narrow, and can close.", "With spin–orbit coupling a gap in r²SCAN is usually too narrow, so it needn't be nearer the real one than the gap without."], "caution": "Some of these results are doubtful; see the notes after them.", "structure": {"cell": {"a": 10.284, "b": 3.919, "c": 12.97}, "sites": [["Pb", "4c", 0.2187, 0.25, -0.0005], ["Y", "4c", 0.4801, 0.25, 0.2399], ["Cu", "4c", 0.2672, 0.25, 0.7213], ["S", "4c", 0.0947, 0.25, 0.6082], ["S", "4c", 0.2347, 0.25, 0.3256], ["S", "4c", 0.4532, 0.25, 0.6189]], "relaxed_in": "r²SCAN", "starting_structure": "a calculated one from the Materials Project"}, "values": {"electron_frohlich_coupling": null, "electron_polaron_binding_meV": null, "electron_polaron_mass_m_e": null, "hole_frohlich_coupling": null, "hole_polaron_binding_meV": null, "hole_polaron_mass_m_e": null, "mean_longitudinal_polar_phonon_meV": null}, "ground_state": {"method": "r²SCAN", "program": "dft", "energy_above_hull_meV_per_atom": 0, "magnetic_order": "none"}, "notes_on_the_results": {"notes": ["A polar vibration is so soft that the coupling depends on small errors in the forces. The lowest polar one lies at 20 cm⁻¹, and its kinetic energy is 53% Pb, 21% Y and 21% S. Adding (2.5 meV)² to the square of each vibration's energy changes the coupling by more than our limit of 8%.", "ε∞ is 8.64 and ε₀ is too large to be sure of, and 1/ε∞ − 1/ε₀, as a mean over directions, is 0.102. The longitudinal polar modes that screen most lie between 6 and 38 meV. One mean stands for them only roughly. Of all this, only ε∞ counts as a value.", "Electrons, at Γ: the conductivity mass is 0.74, and α uses ⟨√m⟩² = 0.96. Summed over the polar modes, α is 2.69, and with a mean phonon of 21 meV the length √(ħ/2mω) is 13.8 Å. The polaron is bound by 58.1 meV, and its mass is 1.7. With the band's anisotropy, the coupling is taken to add to the polaron's mass as α = 3.78 would in a round band. By direction and band, the masses run from about 0.32 to 2.7 or more, so one mass stands for them only roughly. None of these numbers for the electrons counts as a value, since they rest on that soft vibration, and since in r²SCAN another valley at a point near k = (0, 0.37, 0), or a flat stretch of the band, lies within 0.05 eV of their edge, and the model leaves that out.", "Holes, at Γ: the conductivity mass is 1.4, and α uses ⟨√m⟩² = 1.6, over 2 bands. Summed over the polar modes, α is 3.52, and with a mean phonon of 21 meV the length √(ħ/2mω) is 10.9 Å. The polaron is bound by 75.8 meV, and its mass is 3.8. With the band's anisotropy, the coupling is taken to add to the polaron's mass as α = 4.14 would in a round band. The bands' mixing, which is left out, would make the polaron heavier. By direction and band, the masses run from about 0.37 to 4.0 or more, so one mass stands for them only roughly. None of these numbers for the holes counts as a value, since they rest on that soft vibration.", "The lowest vibration at Γ, at 13 cm⁻¹, is too near zero to tell whether the crystal would distort."]}, "run_times": {"this_property": ["r²SCAN DFPT Γ-point phonons, permittivity and Born charges with their ground state (24 atoms, 40 k-points, further k-points of its own for the field's response): 2.7 min on 16 vCPUs (AMD EPYC).", "r²SCAN DFPT Γ-point phonons with their ground state (24 atoms, 144 k-points): 4.2 min on 16 vCPUs (AMD EPYC).", "r²SCAN single point with band energies (24 atoms, 20 k-points, bands at 56 k-points): 15 s on 16 vCPUs (AMD EPYC).", "r²SCAN single point with band energies, 2 runs (24 atoms, 20 k-points, bands at 7 k-points): 13 s each on 4 vCPUs (AMD EPYC).", "Together these used 1.9 vCPU-hours."]}}